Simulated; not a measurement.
{"property": "XPS core-level shifts at a defect", "host": "crystalline InGaZnO₄, with Ga and Zn ordered in rows", "formula": "InGaZnO4", "space_group": "P2/m", "defect": "an interstitial O next to an interstitial O", "symbol": "O_i–O_i(-2)", "charge": -2, "series": ["Core-level shifts of the host's atoms around native defects in crystalline InGaZnO₄, with Ga and Zn ordered in rows"], "method": "Every value is calculated by DFT, and not measured, in the plane-wave PAW program VASP 6.6.1. The cell has 168 sites, on a lattice from r²SCAN in our DFT code, with one mean-value k-point, a cutoff of 410 eV, a finer grid for the density than usual and the PAW files Ga_d_GW, In_d, O and Zn. The start is the lowest state of this charge in an earlier search of many sites, shapes and spins, in r²SCAN and HSE06. Its relaxation is in the meta-GGA r²SCAN, as a closed shell. That state's bonds, charges and core levels are used to choose at most three atoms, within 5.5 Å of the defect. On that structure, r²SCAN, the screened hybrid HSE06 and the GGA PBEsol give each one's binding energy as the difference of two total energies (ΔSCF), without and with a whole core hole. Its electron leaves the cell, the valence electrons relax, and the atoms and the other core electrons are held. The hole has no spin, and there is no spin–orbit coupling. Such an energy holds a constant of the PAW file, so only its shift is given, from a reference in the same supercell. Our own code aligns each cell with the perfect one by its far atoms' core levels, and takes out the potential of a charged defect's images, as Kumagai and Oba's point charges (Phys. Rev. B 89, 195205) in the crystal's calculated static permittivity. Bader charges are from critic2, with the smooth valence density summed in the whole density's basins, so they can differ from all-electron ones. The warm-ups start from neutral atoms' density, which in a charged cell draws a harmless warning from VASP's mixer (BRMIX).", "definitions": "A positive shift is to a higher binding energy. It's that between two peaks of one sample, with one Fermi level, in the limit of few defects. A defect that moves the Fermi level also moves all the peaks together, which isn't counted. A charged defect's own potential is counted, with no screening by free carriers or by a nearby defect of the other sign. The initial-state part is from the Kohn–Sham core level in the ground state, and the screening part is the rest, which is negative where the electrons screen the hole better than at the reference. The final state is the one that an SCF with a closed shell reached, and there are no satellites, widths or intensities. Few atoms lie beside a dilute defect, so a shift doesn't show that its peak could be seen. A small v is a vacancy.", "lab_check": "This method missed its lab check, whose mark was a mean miss of 25%. On 36 shifts of a host's atom with one or two known bonds changed, r²SCAN's mean miss was 0.63 eV, or 56% of the measured shifts' mean size (59% in HSE06 and 52% in PBEsol). Of the 34 that were measured at 0.3 eV or more, it gave 33 the right sign and 1 almost no shift, but it gave the smaller shift of Si–H in silicon the wrong sign. All are lines of O, C, Si, Ge or As, so no metal's line was checked, and none was measured at a lone defect in a bulk crystal. They are of the same bond at a surface, at an interface or in a film, where its strain, screening and charge differ. Our shift was too large in 13 of the 14 where our defect was charged (mostly O–H), and too small in 15 of the 22 where it was neutral. On 6 shifts between two forms of a guest, mostly in heavily doped or implanted samples, r²SCAN's mean miss was 2.55 eV (89%), with every sign right. Most of that miss is from two shifts in SiO₂ between forms of opposite charge, which it made about 2.5 times too large.", "known_error": "In our tests in r²SCAN, a cell about twice as large moved 35 shifts at 16 charged defects by a mean 0.02 eV (1.5% of their mean size) and at most 0.08, and 12 shifts at 6 neutral ones by a mean 0.04 eV (6%) and at most 0.15, at a deep defect in silicon. A cutoff of 600 eV with harder PAW files for the light elements moved 20 shifts by a mean 0.01 eV (0.7%). Like atoms' core levels in the perfect cells differ by up to 0.04 eV, and mostly by under 0.01, so a shift of under 0.1 eV means little. Searching 61 defects again, with three times the random moves, found a lower state at 7 of their 183 stable charges (4%).", "lines": [{"line": "O 1s", "atom": "O2", "which": "part of the defect itself, on no site of O's own or sharing one", "neighbours_in_r²SCAN": "1 O at 1.50 Å, 1 Ga at 1.91 Å and 2 Zn at 2.08 to 2.23 Å", "Bader_charge_in_r²SCAN_e": -0.73, "against": "the mean line of O's sites in the perfect crystal", "note": "With the hole the lowest empty level lies only 0.18 eV in PBEsol above the highest filled one, at this k-point, and the far atoms feel only part of the charge that they do of a hole in the perfect crystal (71% in PBEsol). So some charge may have fallen towards that hole, or another final state may lie close by, and this shift is less sure.", "shift_eV": {"r²SCAN": 0.84, "HSE06": 0.93, "PBEsol": 0.8}, "agreement_between_methods": "The three methods agree on the sign. They span 0.13 eV, or 15% of their mean size.", "parts_in_r²SCAN_eV": {"initial_state": 0.59, "screening": 0.25}, "alignment_and_images_included_in_r²SCAN_eV": -0.48, "reference_sites_in_r²SCAN": [{"share": 0.25, "neighbours": "2 Ga at 1.88 to 2.15 Å and 2 Zn at 1.97 to 1.98 Å", "Bader_charge_e": -1.3, "shift_from_the_mean_eV": 0.07}, {"share": 0.25, "neighbours": "2 Ga at 1.89 to 1.90 Å and 2 Zn at 1.99 to 2.34 Å", "Bader_charge_e": -1.3, "shift_from_the_mean_eV": 0.27}, {"share": 0.25, "neighbours": "1 Zn at 1.98 Å and 3 In at 2.15 to 2.17 Å", "Bader_charge_e": -1.28, "shift_from_the_mean_eV": -0.24}, {"share": 0.25, "neighbours": "1 Ga at 1.94 Å and 3 In at 2.21 to 2.23 Å", "Bader_charge_e": -1.3, "shift_from_the_mean_eV": -0.1}]}, {"line": "Zn 2p", "atom": "Zn7", "which": "the Zn whose bonds the defect changes most, or one of several such, which is on or near a site of its own, 2.1 Å from the nearest part of the defect", "neighbours_in_r²SCAN": "6 O at 1.98 to 2.48 Å", "Bader_charge_in_r²SCAN_e": 1.37, "against": "the line of Zn in the perfect crystal", "shift_eV": {"r²SCAN": -0.91, "HSE06": -0.93, "PBEsol": -0.88}, "agreement_between_methods": "The three methods agree on the sign. They span 0.05 eV, or 6% of their mean size.", "parts_in_r²SCAN_eV": {"initial_state": -0.97, "screening": 0.06}, "alignment_and_images_included_in_r²SCAN_eV": -0.47, "reference_sites_in_r²SCAN": [{"neighbours": "5 O at 1.97 to 2.34 Å", "Bader_charge_e": 1.33}]}, {"line": "Ga 2p", "atom": "Ga5", "which": "the Ga whose bonds the defect changes most, or one of several such, which is on or near a site of its own, 1.9 Å from the nearest part of the defect", "neighbours_in_r²SCAN": "6 O at 1.85 to 2.25 Å", "Bader_charge_in_r²SCAN_e": 1.96, "against": "the line of Ga in the perfect crystal", "shift_eV": {"r²SCAN": -1.35, "HSE06": -1.39, "PBEsol": -1.32}, "agreement_between_methods": "The three methods agree on the sign. They span 0.07 eV, or 5% of their mean size.", "parts_in_r²SCAN_eV": {"initial_state": -1.35, "screening": 0.0}, "alignment_and_images_included_in_r²SCAN_eV": -0.47, "reference_sites_in_r²SCAN": [{"neighbours": "5 O at 1.88 to 2.15 Å", "Bader_charge_e": 1.93}]}], "structure_in_r²SCAN": {"shape": "One O lies between the sites, with 2 Ga at 1.84 to 1.85 Å and 1 Zn at 1.94 Å. One O lies 0.97 Å from a 4-fold site of O, with 1 O at 1.50 Å, 1 Ga at 1.91 Å and 2 Zn at 2.08 to 2.23 Å. Those two atoms are 2.62 Å apart. Of the host's other atoms, these have drawn together: O–In from 3.38 to 2.47 Å. Of the host's other atoms, these have drawn apart: Ga–O from 1.89 to 2.87 Å. The site of O that holds O and O is of kind 2 of 4, which has 2 Ga at 1.89 to 1.90 Å and 2 Zn at 1.99 to 2.34 Å in the perfect crystal.", "largest_force_eV_per_Å": 0.04, "nearest_and_most_shifted_atoms": {"columns": "atom, x, y and z (Å from the defect's middle), Bader charge (e), and initial-state shift (eV; Ga 2p, O 1s and Zn 2p) from its own site in the perfect crystal, or for one of the defect's own atoms from its reference", "rows": ["O1 0.764 0.879 0.601 -1.30 -2.64", "O2 -0.764 -0.879 -0.600 -0.73 +0.59", "O3 -1.621 0.286 -0.199 -0.72 +0.12", "Ga4 0.958 -0.909 0.229 +1.93 -1.28", "Ga5 -0.662 1.937 0.078 +1.96 -1.35", "Zn6 2.384 1.816 0.073 +1.35 -0.95", "Zn7 -0.866 -0.107 -2.527 +1.37 -0.97", "Zn8 -2.825 -1.183 0.195 +1.33 -0.65", "O9 0.782 3.124 -0.431 -1.30 -1.27", "O10 2.595 -0.362 -0.526 -1.30 -1.13", "O11 -0.918 1.990 2.060 -1.28 -0.89", "O12 0.854 -1.143 2.117 -1.29 -0.63", "O13 -2.672 -1.083 -2.378 -1.31 -1.04", "O14 2.608 1.930 2.130 -1.27 -0.78", "O15 0.947 -2.828 -0.239 -1.29 -0.59", "O16 0.929 -0.968 -2.750 -1.31 -1.25", "O17 -0.714 1.837 -2.165 -1.31 -0.97"]}, "primitive_cell_Å": ["6.6346 0.0248 0.0275", "-1.6479 2.8543 0.0000", "1.6985 0.9806 8.6074"], "supercell_matrix": [[-2, -3, 1], [0, 3, -1], [-1, -3, -1]], "nearest_image_Å": 13.2}, "run_times": ["r²SCAN relaxation in VASP, with core levels and a triplet's single point (170 atoms): 4,380 s on 16 vCPUs (AMD EPYC).", "r²SCAN relaxation of the perfect cell in VASP, with core levels (168 atoms): 1,183 s on 16 vCPUs (AMD EPYC).", "r²SCAN single point in VASP, and its Bader charges in critic2, 2 runs (168 to 170 atoms): 760 to 1,474 s each on 16 vCPUs (AMD EPYC, Intel Xeon).", "r²SCAN single points without a core hole and with each, in VASP, from a semilocal warm-up, 4 runs (168 to 170 atoms): 829 to 5,290 s each on 16 vCPUs (AMD EPYC, Intel Xeon).", "HSE06 single point without a core hole, in VASP, from a semilocal warm-up, 2 runs (168 to 170 atoms): 3,538 to 3,777 s each on 16 vCPUs (AMD EPYC).", "HSE06 single point with a core hole, in VASP, from a semilocal warm-up, 9 runs (168 to 170 atoms): 2,747 to 4,743 s each on 16 vCPUs (AMD EPYC, Intel Xeon).", "PBEsol single points without a core hole and with each, in VASP, from a semilocal warm-up, 4 runs (168 to 170 atoms): 487 to 3,202 s each on 16 vCPUs (AMD EPYC).", "PBEsol single point without a core hole, in VASP, from a semilocal warm-up (168 atoms): 293 s on 16 vCPUs (AMD EPYC)."]}